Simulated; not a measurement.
{"material": "amorphous B₅₆Si₂₃Ca₂₁ oxide", "nominal_atomic_percent": {"B": 22.31, "Ca": 8.37, "O": 60.16, "Si": 9.16}, "how_its_cells_were_made": "The learned potential PET-MAD-S 1.6 cooled 6 melts of about 98 atoms (starting temperature 3500 to 4400 K) at 97 to 120 K/ps, with its pressure corrected to DFT's, to 45% of their starting temperature, and then to 300 K in a few ps. VASP, in r²SCAN+rVV10 without spin, then relaxed each glass's atoms and volume at 0 K. Springs kept the hot anions from pairing. So fast a quench leaves more disorder than a real glass has, and the composition may really crystallise or unmix.", "caution": "Some of these results are doubtful; see the notes after them.", "cells": 6, "density": {"method": "The volume that VASP's r²SCAN+rVV10 gave after the learned potential's quench.", "known_error": "It was 4% from the measured density (root mean square) in 45 oxide glasses and dense films.", "caution": "Some of these results are doubtful; see the notes after them.", "g_per_cm3": 2.37, "notes_on_the_results": {"caution": ["In cell 1, 7.7% of the volume lies over 2.2 Å from any atom, where another cell of this glass has 1%. Such holes can put the density, the conductivity and the dielectric constants far under a dense film's."]}}, "thermal_conductivity": {"method": "Calculated by the harmonic theory of Allen and Feldman, in r²SCAN+rVV10 without spin, by our plane-wave PAW DFT code. That relaxed each cell's atoms again at its volume, to 0.003 eV/Å, and found its force constants by perturbation theory, at 500 eV and Γ. They were interpolated to 4×4×4 wavevectors, with the long-ranged forces of the Born charges. A mode's diffusivity sums its couplings to the others by the heat flux, and we gave that sum's delta function a Gaussian's standard deviation of 1.6 to 1.7 meV, which is four spacings of the lower half of the modes. The modes have Bose–Einstein statistics, and the structure is frozen at every temperature. Anharmonicity, the long free paths of sound waves, any electrons' heat and a film's interfaces are left out.", "known_error": "It usually reads low, and it failed its check on films. For about 55 bulk oxide glasses at room temperature, it gave a median 0.8 of the measured value, and 0.65 to 1.1 for eight in ten. About a quarter of those were measured as diffusivities, which we multiplied by our own heat capacities. For 19 oxide and nitride films the median was 0.8 too, but that range was 0.5 to 1.6, and it predicted the changes between one laboratory's films no better than assuming none. In–Zn and In–Ga–Zn oxides read 0.45 to 0.75, and no oxide of Hf or Zr could be checked. Other temperatures are nearly unchecked, and the cold values can be much lower still, as Si₃N₄'s was at 100 K.", "numerical_tests": "In tests on three to fourteen oxide cells each, other k-points, a higher cutoff or HSE06 moved the value at 300 K by under 2%. Twice the atoms moved Al₂O₃'s by 2%, and SiO₂'s by −1 ± 8%. VASP's force constants, with our own sum, agreed within 3% in two cells.", "cautions": ["Some of these results are doubtful; see the notes after them."], "at_300_k_w_per_m_k": 0.698, "its_standard_error_over_the_cells": 0.02, "by_cell_at_300_k_w_per_m_k": {"1": 0.604, "2": 0.693, "3": 0.667, "4": 0.735, "5": 0.724, "6": 0.763}, "thermal_diffusivity_at_300_k_mm2_per_s": 0.367, "by_temperature_w_per_m_k": {"100 K": 0.378, "150 K": 0.502, "200 K": 0.587, "250 K": 0.649, "300 K": 0.698, "400 K": 0.768, "500 K": 0.817, "600 K": 0.85}, "notes_on_the_results": {"cautions": ["In cells 2 and 5, some interpolated modes away from Γ are imaginary, and are left out."]}}, "minimum_thermal_conductivity": {"method": "Cahill and Pohl's formula, for comparison, with the speeds of sound from Voigt's averages of VASP's r²SCAN+rVV10 elastic constants. For those a learned potential proposed how the ions follow a strain.", "known_error": "For about 75 oxides and nitrides, the value at 300 K was a median 1.0 times the measured one, and 0.7 to 1.6 for eight in ten. Such cells' Young's moduli average about a fifth under the measured ones, so the speeds are probably a tenth low.", "longitudinal_and_transverse_speeds_km_per_s": [5.38, 3.0], "at_300_k_w_per_m_k": 1.0, "at_high_temperature_w_per_m_k": 1.2}, "thermodynamics": {"method": "Our harmonic sums over the same r²SCAN+rVV10 modes of our DFT code, at constant volume.", "known_error": "They weren't checked against measurements. They leave out anharmonicity, expansion, the glass transition and the configurational entropy.", "heat_capacity_j_per_g_k": {"100 K": 0.314, "150 K": 0.468, "200 K": 0.598, "250 K": 0.708, "300 K": 0.802, "400 K": 0.951, "500 K": 1.06, "600 K": 1.13}, "vibrational_entropy_at_300_k_j_per_k_and_mole_of_atoms": 14.6, "zero_point_energy_mev_per_atom": 111.0}, "vibrations": {"method": "Our sums over the same harmonic r²SCAN+rVV10 modes and Allen–Feldman diffusivities of our DFT code, with the cells pooled. A participation ratio is 1 where all atoms share a mode's energy equally.", "known_error": "They weren't checked against measurements. In four cells of various glasses, VASP's wavenumbers agreed within about 5 cm⁻¹ (root mean square). So small a cell describes the lowest band poorly, and overstates a localised mode's participation ratio.", "columns": ["per cent of the modes", "their mean diffusivity in mm²/s", "per cent of the conductivity at 300 K", "their mean participation ratio at Γ", "per cent of the infrared intensity at Γ, by the Born charges of every cell"], "by_wavenumber_per_cm": {"0 to 100": [6.9, 0.686, 22.1, 0.35, 0.3], "100 to 200": [13.4, 0.492, 29.9, 0.37, 1.4], "200 to 300": [11.9, 0.398, 19.8, 0.34, 2.9], "300 to 400": [9.6, 0.31, 11.2, 0.37, 2.6], "400 to 500": [7.7, 0.229, 5.8, 0.36, 3.3], "500 to 600": [7.8, 0.168, 3.6, 0.3, 4.0], "600 to 700": [7.5, 0.145, 2.4, 0.23, 3.7], "700 to 800": [6.1, 0.17, 1.9, 0.24, 3.9], "800 to 900": [4.2, 0.166, 1.0, 0.21, 6.3], "900 to 1000": [4.1, 0.155, 0.7, 0.17, 9.6], "1000 to 1100": [5.6, 0.162, 0.7, 0.17, 13.2], "1100 to 1200": [4.1, 0.163, 0.4, 0.14, 11.0], "1200 to 1300": [2.9, 0.166, 0.2, 0.11, 10.7], "1300 to 1400": [3.0, 0.159, 0.1, 0.09, 9.4], "1400 to 1500": [3.4, 0.225, 0.2, 0.08, 11.7], "1500 to 1600": [1.5, 0.258, 0.1, 0.07, 4.8], "1600 to 1700": [0.1, 0.002, 0.0, 0.03, 0.0], "1900 to 2000": [0.1, 0.025, 0.0, 0.02, 0.6], "2000 to 2100": [0.1, 0.015, 0.0, 0.02, 0.4]}}, "dielectric_response": {"method": "Perturbation theory in r²SCAN+rVV10 by our DFT code, on a shifted 2×2×2 mesh, with the ions' part from the harmonic modes at Γ. One soft mode can dominate that part in a cell, so these are medians over every cell.", "known_error": "These weren't themselves checked against measurements. In 356 oxide cells both constants were a median 2% above those of a method in VASP, whose static constant erred by about 25% against measured oxides. That one was 1.6 to 1.8 times too high for five of nine films with much La or Zr, and only 0.4 to 0.6 of the four highest measured constants, those of Nb₂O₅, SrTa₂O₆, LaLuO₃ and a bismuth borate.", "electronic_dielectric_constant": 2.44, "static_dielectric_constant": 5.73, "mean_born_charges_e": {"B": 2.21, "Ca": 2.36, "O": -1.64, "Si": 3.21}}, "notes_on_the_results": {"caution": ["In these cells, as last relaxed in r²SCAN+rVV10 by our DFT code, boron has only two neighbours within 2 Å at 4 of 132 sites. The learned potential's fast quench often leaves such atoms, which a real glass needn't have. In r²SCAN+rVV10, cells with them typically have a harmonic mode at 1,800 to 2,100 cm⁻¹, which cells without them lack."]}, "run_times": ["r²SCAN+rVV10 relaxation, perturbation theory with a field and Allen–Feldman sums in our DFT code, 6 runs (98 to 100 atoms): 322 to 510 s each on 16 vCPUs (AMD EPYC)."]}